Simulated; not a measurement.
{"formula": "SrBi2Nb2O9", "space_group": "Cmc2_1", "property": "the optical frequencies, with the atoms that move in each", "method": {"name": "lattice dynamics at Γ, starting from the crystal as relaxed in PBE0", "program": "our DFT code", "run_in": "PBE0", "as_run": ["Our DFT code calculated the vibrations at Γ by perturbation theory in PBE0, for the relaxed crystal. The force constants come from a coarser k-mesh than usual, and are corrected by the change that r²SCAN shows between the two."], "in_general": "The harmonic frequencies at the zone centre of the primitive cell are calculated in the ground state's own method and magnetic order, for a metal or an insulator. They leave out the longitudinal shift, anharmonicity and the rest of the zone, so they can't show that a crystal is stable. Against 15 or more crystals' measurements, r²SCAN's and HSE06's highest frequency was typically 2 or 3% off, more if soft. Our DFT code gives the force constants, or VASP the forces on displaced atoms, from which our own scripts take them. The scripts impose the crystal's symmetry and the acoustic sum rule, and find the modes."}, "notes": ["Our DFT code calculated the vibrations at Γ by perturbation theory in PBE0, for the relaxed crystal. The force constants come from a coarser k-mesh than usual, and are corrected by the change that r²SCAN shows between the two."], "values": {"lowest_optical_vibration_at_Γ_in_cm⁻¹": 42, "highest_vibration_at_Γ_without_the_longitudinal_shift_in_cm⁻¹": 906}, "structure": {"cell": {"a": 25.065, "b": 5.564, "c": 5.603}, "sites": [["Sr", "4a", 0, 0.2509, 0], ["Bi", "8b", 0.1999, 0.2179, 0.094], ["Nb", "8b", 0.0826, 0.25, 0.499], ["O", "4a", 0, 0.2955, 0.4628], ["O", "8b", 0.067, 0.0162, 0.7344], ["O", "8b", 0.0835, 0.4812, 0.2034], ["O", "8b", 0.1551, 0.184, 0.461], ["O", "8b", 0.251, 0.474, 0.2897]], "relaxed_in": "PBE0", "starting_structure": "a calculated one from the Materials Project"}, "notes_on_the_results": {"notes": ["Optical vibrations at Γ in cm⁻¹, each with the element that has the largest share of its kinetic energy: 42 (52% Bi), 43 (47% Bi), 47 (65% Bi), 48 (88% Bi), 74 (83% Bi), 76 (61% Bi), 84 (91% Bi), 85 (98% Bi), 94 (69% O), 101 (68% O), 102 (50% Bi), 109 (47% Bi), 120 (60% Bi), 128 (48% Nb), 131 (66% Sr), 136 (83% Sr), 138 (74% Bi), 141 (65% O), 142 (46% O), 150 (51% O), 152 (85% Bi), 154 (73% O), 156 (60% Nb), 160 (63% Sr), 166 (48% Sr), 176 (53% Sr), 178 (49% Nb), 211 (57% O), 212 (72% O), 216 (74% O), 226 (85% O), 232 (82% O), 233 (70% O), 233 (75% O), 239 (67% O), 244 (95% O), 254 (82% O), 259 (78% O), 273 (96% O), 274 (86% O), 279 (86% O), 280 (80% O), 280 (52% Nb), 300 (96% O), 303 (68% Nb), 310 (92% O), 312 (91% O), 325 (59% O), 325 (68% Nb), 326 (98% O), 339 (76% O), 358 (94% O), 363 (98% O), 371 (50% Nb), 375 (99% O), 423 (91% O), 426 (100% O), 426 (98% O), 434 (91% O), 438 (100% O), 440 (93% O), 449 (98% O), 450 (86% O), 455 (88% O), 468 (97% O), 497 (98% O), 525 (96% O), 544 (99% O), 565 (99% O), 568 (94% O), 580 (98% O), 602 (97% O), 626 (84% O), 634 (87% O), 638 (90% O), 652 (83% O), 652 (89% O), 755 (97% O), 805 (86% O), 905 (98% O), 906 (99% O). In a polar crystal these are the transverse frequencies.", "Each element's frequency in cm⁻¹, if one of its atoms moved in every primitive cell, all in step, with the other atoms held, as a root mean square over sites and directions: Sr 152, Bi 124, Nb 297 and O 438. The root mean square of all the frequencies at Γ, with the three acoustic ones as zero, is 374 cm⁻¹."]}, "run_times": {"this_calculation": ["Our DFT code, PBE0 DFPT Γ-point phonons with their ground state (28 atoms, 15 k-points): 1.9 h on 32 vCPUs (Intel Xeon).", "Our DFT code, r²SCAN DFPT Γ-point phonons with their ground state, 2 runs (28 atoms): 2.0 min (15 k-points) and 2.3 min (48 k-points) on 16 vCPUs (Intel Xeon).", "Together these used 62 vCPU-hours."]}}